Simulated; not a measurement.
{"formula": "Ce6Mg23P", "space_group": "Fm-3m", "property": "plasma frequency and Fermi velocity", "method": {"name": "r²SCAN", "program": "The DFT code and BoltzTraP2 26.3.1", "known_error": "In our tests on 28 metals, its plasma frequencies missed the measured ones by 13% in the median and were mostly too high, most of all in the magnets Fe and FeSn, at 1.7 and 2.6 times the measured."}, "notes": ["BoltzTraP2 interpolated the bands from 195 irreducible k-points. The sums over the Fermi surface are at 300 K, without spin–orbit coupling. The plasma frequency is Drude's, unscreened. All electrons are taken to have one mean free path λ, which isn't calculated. Correlations that make electrons heavier are left out.", "These are the figures of the magnetic order that is given, and can change much with that order.", "Where Ce's 4f states lie at the Fermi level, their correlation can make the real velocity and plasma frequency far lower.", "The remaining notes are on the crystal's structure and ground state.", "r²SCAN leaves the 4f electron of trivalent Ce at the Fermi level, which can make an insulator a metal. A partly filled 4f shell has several states in r²SCAN, and a calculation can end in one that is up to 0.1 eV per atom above the lowest.", "r²SCAN can give a metal moments that are too large, or that the real one lacks, and can choose the wrong order."], "caution": "The crystal's structure or ground state is in some doubt; see the notes after the results.", "values": {"plasma_frequency_eV": 1.98, "rms_fermi_velocity_1e5_m_per_s": 2.64, "resistivity_times_mean_free_path_1e-16_ohm_m2": 38.5, "spin_polarisation_of_current_percent": -5}, "structure": {"cell": {"a": 14.541}, "sites": [["Ce", "24e", 0.3, 0, 0], ["Mg", "4a", 0, 0, 0], ["Mg", "24d", 0, 0.25, 0.25], ["Mg", "32f", 0.1216, 0.1216, 0.1216], ["Mg", "32f", 0.328, 0.328, 0.328], ["P", "4b", 0.5, 0.5, 0.5]], "relaxed_in": "r²SCAN", "starting_structure": "a measured one from the Crystallography Open Database"}, "ground_state": {"method": "r²SCAN", "program": "dft", "energy_above_hull_meV_per_atom": 0, "magnetic_order": "ferromagnetic", "kind_of_order_is_decided_in_this_method": false}, "notes_on_the_results": {"notes": ["The mean plasma frequency is 1.37 eV for the majority spin and 1.43 eV for the minority spin, which add in squares. In these sums the two spins have 0.27 and 0.28 states per eV and atom, with root-mean-square velocities of 2.60 and 2.68 × 10⁵ m/s. With one relaxation time, the current's spin polarisation is 5%, in favour of the minority spin.", "The remaining notes are on the crystal's structure and ground state.", "The magnetic order is undecided, since the lowest states are too close to rank with confidence."]}, "run_times": {"this_property": ["r²SCAN single point with band energies, 9 runs (30 atoms, 128 k-points, spin-polarised): from 1.8 min (bands at 10 k-points) to 7.3 min (bands at 320 k-points) on 16 vCPUs, summing to 41 min.", "BoltzTraP2, band interpolation and Boltzmann transport, 5 runs (30 atoms, 31 bands): from 4 s (20 irreducible k-points) to 9 s (195 irreducible k-points) on 4 vCPUs (AMD EPYC), summing to 27 s.", "Together these used 11 vCPU-hours."]}}